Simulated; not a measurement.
{"formula": "Y6Si2SbSe3", "space_group": "C2/m", "property": "electric field gradients and quadrupole couplings", "method": {"name": "r²SCAN+rVV10", "program": "dft", "known_error": "In our tests on 74 crystals, 83 quadrupole couplings of various elements lay typically 10% from the measured ones, and within 25% four times in five, though small ones can be far off."}, "notes": ["The gradients are for atoms at rest. Vzz is the tensor's principal value of largest size. A coupling is the size of eQVzz/h, for the isotope's tabulated quadrupole moment Q (Stone, IAEA, INDC(NDS)-0833, 2021). A site's number counts its element's sites in the structure's order.", "Spin–orbit coupling is left out, which can move the gradients at and beside Sb. In our tests it moved some heavy elements' by next to nothing, and Bi's in Bi₂Se₃ by over half."], "caution": "Some of these results are doubtful; see the notes after them.", "structure": {"cell": {"a": 18.11, "b": 4.145, "c": 8.327, "beta": 103.09}, "sites": [["Y", "4i", 0.1706, 0, 0.1003], ["Y", "4i", 0.1711, 0, 0.5762], ["Y", "4i", 0.4934, 0, 0.74], ["Si", "4i", 0.3329, 0, 0.665], ["Sb", "2a", 0, 0, 0], ["Se", "2c", 0, 0, 0.5], ["Se", "4i", 0.3357, 0, 0.166]], "relaxed_in": "r²SCAN+rVV10", "starting_structure": "a calculated one from the Alexandria database"}, "values": {"sites": {"Y1": {"Vzz_1e21_V_per_m2": -0.96, "asymmetry": 0.98}, "Y2": {"Vzz_1e21_V_per_m2": 1.23, "asymmetry": 0.03}, "Y3": {"Vzz_1e21_V_per_m2": -0.9, "asymmetry": 0.63}, "Si": {"Vzz_1e21_V_per_m2": 0.25, "asymmetry": 0.36}, "Sb": {"Vzz_1e21_V_per_m2": 1.73, "asymmetry": 0.01, "Vzz_axis": "at 57° to its shortest bond (to Y)", "isotope": "121Sb", "quadrupole_coupling_size_MHz": 22.7, "highest_NQR_line_MHz": 6.81}, "Se1": {"Vzz_1e21_V_per_m2": -2.69, "asymmetry": 0.17}, "Se2": {"Vzz_1e21_V_per_m2": -2.68, "asymmetry": 0.16}}}, "ground_state": {"method": "r²SCAN+rVV10", "program": "dft", "energy_above_hull_meV_per_atom": 30, "magnetic_order": "none"}, "notes_on_the_results": {"notes": ["At Sb, a coarser mesh of k-points changes the gradient by 13%.", "By Löwdin's projections, Sb's p orbital along the axis of Vzz holds 1.34 electrons, and the two across it 1.32 each on average. These counts move charge from anions to cations, so they compare only between sites with like neighbours, and to about 0.03 electron. In our tests an imbalance of under 0.2 electron followed the gradient poorly.", "At Y1, Y2, Y3, Si, Se1 and Se2, a coarser mesh of k-points may change the gradient by up to a quarter, or by 0.04 × 10²¹ V/m² where it is small.", "Where the asymmetry is near 1, Vzz's sign and axis say little."]}, "run_times": {"this_property": ["r²SCAN+rVV10 single point with electric field gradients, 2 runs (12 atoms): 16 s (288 k-points) and 27 s (648 k-points) on 16 vCPUs (AMD EPYC).", "r²SCAN+rVV10 single point (12 atoms, 288 k-points): 19 s on 16 vCPUs (AMD EPYC).", "Together these used 17 vCPU-minutes."]}}